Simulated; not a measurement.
{"film": "amorphous Ga–Zn oxide (Ga:Zn = 5:1)", "defect": "one added H", "method": "Plane-wave PAW DFT in VASP 6.6.1, with the potentials In_d, Ga_d_GW, Zn, O and H, at 450 eV, in a periodic amorphous cell of about 72 metal atoms, made self-consistent at the one k-point (¼, ¼, ¼). Each run begins with a rough one in PBEsol, which in a charged cell gives a BRMIX warning, as it starts from neutral atoms. Every run is a single point at a structure that r²SCAN relaxed in our DFT code, in a cell that a learned potential had quenched. A defect's structure is a minimum from a search about one site. It needn't be the lowest there, nor its charge the stable one. The cell has one defect for about 100 O, and a uniform background cancels any charge. Its O are matched to the perfect film's by the least movement, which also names any vacant site, and a distance from the defect is from the nearest of that site and its H. r²SCAN and LAK are meta-GGAs, and HSE06 is a screened hybrid. A shift is a core electron's binding energy, as XPS sees it, less its element's mean in the perfect cell. An initial-state shift has no hole, and is that of the depth of r²SCAN's 1s level, for the metals too. A shift with the hole comes from the cost in total energy of taking an electron from one atom's O 1s, In 3d, Ga 2p or Zn 2p shell and out of the cell, while the valence electrons relax, without spin, and the atoms and the other core electrons are held. That cost less the 1s level's depth is set against its mean over eight O, or two atoms of that metal, drawn at random from the perfect cell, and the difference is added to the initial-state shift. A defect's cell is aligned with the perfect one on the levels of the half of the atoms that lie furthest from the defect. The atoms described are any hydroxyl's O, the nearest metal to any H on metal and, where electrons are trapped, the nearby metal or pair of metals whose spheres gain most s electrons in r²SCAN. Beside an H, those must also match the metals that hold the electrons in our DFT code. If that leaves no O or no metal, the most changed one is added, which is that within 4 Å whose 1s level the defect moves most, up or down. In, Ga and Zn count as bonded to O within 2.65, 2.35 and 2.5 Å, and to H within 2.45, 2.2 and 2.25, and H to O within 1.3.", "film's_making": "The film is modelled by 8 cubic, periodic and stoichiometric cells of 174 atoms, with no surface and no hydrogen of their own. A learned potential cooled each from a melt, at 10 K/ps from 1,900 to 700 K, at no pressure. r²SCAN relaxed the cells to zero pressure, though a cube keeps a shear stress of about 1 GPa, and aged them: it put a vacancy (neutral, and +2) or a proton at each O, or a hydride beside each metal atom, relaxed, undid that and relaxed again, and kept any form that was over 0.04 eV lower with no O–O or metal–metal bond. A wider search can still find lower ones. A sputtered or ALD film isn't made so, and its structure may differ.", "known_errors": "An initial-state shift can have the wrong sign beside a defect: in our first 450 or so defects, r²SCAN's hole added 0.4 to 1.0 eV at a hydroxyl, and took 0.3 to 1.0 eV from a metal with trapped electrons, 0.2 ± 0.1 from a hydride's metal and 0.1 ± 0.2 from an O beside a vacancy. Beside a charged defect that was alone, with no free carriers, the shifts would be roughly 0.2 eV higher for each positive charge and lower for each negative one, which can be 100% of them, and that isn't added. The few drawn atoms leave the zero of the shifts with a hole unsure by about 0.04 eV, or 8% of a shift of 0.5 eV. In five defects' cells, a cutoff of 600 eV or four k-points moved r²SCAN's shifts by at most 0.01 eV, or 2% of their mean size. Between gases, such shifts were within about 5% of those of PySCF with all electrons, though each metal had only two or three gases. No larger cell was tried, and no second code has repeated a film.", "lab_check": "Against hydroxyls' measured O 1s shifts in eight crystalline hydroxides and oxyhydroxides, r²SCAN's were 14% (0.16 eV) off on average, mostly too small, which passes our bar of 25%. LAK's and HSE06's were 12% off. In amorphous InGaZnO₄, ZnGa₂O₄ and ZnAl₂O₄, seven separations of O 1s from a metal's line, less the same in that metal's own oxide, were 92% (0.23 eV) off in r²SCAN, which misses that bar, though the sources themselves scatter by 0.1 to 0.3 eV. The shifts of metal–metal bonds in GaSe and InSe had the right sign and were 33% too small, but are too few for a test. No shift at a vacancy or a hydride was checked.", "series": "XPS shifts: added H atoms in amorphous Ga–Zn oxide (Ga:Zn = 5:1)", "cell": {"name": "cell 7, site 167", "atoms_with_no_defect": "Ga60 Zn12 O102", "side_Å": 12.86, "film's_density_g/cm³": 5.2}, "charge": "−1", "hydrogen_is": "a hydroxyl", "atoms_within_4_Å_of_the_defect_or_described_below,_by_their_numbers_in_this_cell,_xyz_in_Å": "H 174: 0.00 0.00 0.00; O 143: -0.05 0.09 -1.00; O 118: -0.37 -0.31 1.54; Ga 25: -1.87 0.40 -1.38; Ga 27: 1.35 -0.91 1.86; Ga 42: 1.50 -0.37 -1.99; Ga 58: -1.53 -1.82 1.05; Zn 60: -1.75 1.33 1.40; O 167: -2.66 -0.40 0.37; O 169: -2.07 2.00 -0.48; Zn 68: -0.45 -2.84 -0.95; O 163: 2.58 0.43 1.61; O 170: 1.21 -2.16 -1.93; O 138: 2.36 -2.06 0.80; O 80: 3.10 0.11 -1.21; O 99: 1.20 2.69 -2.24; O 160: -1.50 1.11 -3.22; O 137: -2.91 -0.81 -2.33; O 77: 1.20 0.36 -3.64; O 95: -1.03 3.14 2.04; Ga 57: 3.88 -0.59 0.61", "about_this_form": ["Its H is bonded as at charge +1, and metals nearby trap the two further electrons. Except in Ga-rich films with no In, such forms nearly always lie over their site's form at +1 in HSE06, even with the Fermi level at the conduction edge.", "The film doesn't go back once this defect is undone, so its changes include a lasting rearrangement."], "atoms": [{"line": "O 1s of atom 143", "is": "a hydroxyl's O", "neighbours_(and_how_many_O_each_metal_has)": "Ga at 1.89 Å (5 O), Ga at 1.89 Å (4 O); H at 1.001 Å", "from_the_defect_Å": 1.0, "in_the_perfect_film": "Ga at 1.81 Å (4 O), Ga at 1.83 Å (4 O), Zn at 2.27 Å (5 O)", "moved_from_there_Å": 0.39, "initial-state_shift_in_r²SCAN_eV": 0.75, "of_which_the_change_from_the_perfect_film_eV": 1.26, "shift_with_the_hole_eV": {"r²SCAN": 1.24, "LAK": 1.37, "HSE06": 1.26}}, {"line": "Ga 2p of atom 58", "is": "a metal with a share of the trapped electrons", "neighbours": "O at 1.94, 1.96 and 1.99 Å; nearest metal Zn at 2.49 Å", "from_the_defect_Å": 2.6, "in_the_perfect_film": "O at 1.83, 1.83, 1.84 and 1.87 Å; nearest metal Zn at 2.92 Å", "moved_from_there_Å": 0.52, "s_electrons_gained_in_r²SCAN": 0.15, "initial-state_shift_in_r²SCAN_eV": 0.09, "of_which_the_change_from_the_perfect_film_eV": 0.28, "shift_with_the_hole_eV": {"r²SCAN": -0.27, "LAK": -0.3, "HSE06": -0.3}}, {"line": "Zn 2p of atom 68", "is": "a metal with a share of the trapped electrons", "neighbours": "O at 1.94, 2.05 and 2.31 Å; nearest metal Ga at 2.49 Å", "from_the_defect_Å": 3.03, "in_the_perfect_film": "O at 1.91, 1.97, 1.99, 2.27 and 2.39 Å; nearest metal Ga at 2.86 Å", "moved_from_there_Å": 0.74, "s_electrons_gained_in_r²SCAN": 0.09, "initial-state_shift_in_r²SCAN_eV": 0.56, "of_which_the_change_from_the_perfect_film_eV": 0.65, "shift_with_the_hole_eV": {"r²SCAN": -0.05, "LAK": -0.09, "HSE06": -0.09}}], "other_atoms_within_4_Å": {"columns": "the atom (and its neighbours), its distance from the defect in Å, its initial-state shift in r²SCAN, and the change in that from the perfect film, in eV", "rows": ["O 118 (Ga2Zn) 1.61 0.03 0.32", "Ga 25 (5 O, was 4 O) 2.36 0.28 0.41", "Ga 27 (4 O) 2.48 -0.12 0.23", "Ga 42 (4 O) 2.52 -0.09 0.21", "Zn 60 (5 O) 2.60 0.36 0.43", "O 167 (Ga3Zn, was Ga2Zn) 2.72 0.33 0.78", "O 169 (Ga2Zn) 2.92 0.13 0.12", "O 163 (Ga2Zn) 3.07 -0.47 -0.07", "O 170 (Ga2Zn) 3.14 -0.41 0.02", "O 138 (Ga3, was Ga2Zn) 3.23 -0.16 -0.07", "O 80 (Ga3) 3.33 0.20 -0.04", "O 99 (Ga2, was Ga3) 3.70 -0.73 -0.43", "O 160 (Ga3) 3.72 0.22 0.10", "O 137 (Ga3) 3.81 0.05 0.12", "O 77 (Ga3) 3.85 -0.04 -0.29", "O 95 (Ga2Zn) 3.89 0.17 0.14", "Ga 57 (6 O, was 5 O) 3.97 -0.07 -0.19"]}, "initial-state_shifts_in_r²SCAN_of_the_cell's_101_O_other_than_a_hydroxyl's": {"mean_change_from_the_perfect_film_of_the_12_within_4_Å_eV": 0.06, "greatest_eV": {"here": 1.01, "at_the_same_sites_in_the_perfect_film": 0.88}, "number_over_+0.8_eV": {"here": 5, "at_the_same_sites_in_the_perfect_film": 3}}, "rough_addition_to_the_shifts_beside_the_defect_if_it_were_alone,_with_no_background_or_free_carriers,_as_a_point_charge_in_the_film's_calculated_static_permittivity_eV": -0.24, "mean_seconds_for_one_hole_on_16_vCPUs,_with_the_last_two_starting_from_r²SCAN's_orbitals": {"the start in PBEsol": 285, "r²SCAN": 400, "LAK": 395, "HSE06": 2992}, "run_times": ["r²SCAN ground state, with core levels and field gradients, in VASP, 2 runs (174 to 175 atoms): 545 to 826 s each on 16 vCPUs (AMD EPYC, Intel Xeon).", "single points with a core hole in r²SCAN, then LAK, then HSE06, in VASP, 3 runs (175 atoms): 3,194 to 4,867 s each on 16 vCPUs (AMD EPYC, Intel Xeon).", "LAK ground state, with core levels and field gradients, in VASP (175 atoms): 654 s on 16 vCPUs (AMD EPYC).", "HSE06 ground state, with core levels and field gradients, in VASP (175 atoms): 3,244 s on 16 vCPUs (Intel Xeon)."]}